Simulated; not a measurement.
{"formula": "CaWO4", "space_group": "I4_1/a", "property": "pair of antisites", "of": {"defect": "Ca and W on each other's sites", "ends_as": "another defect, in which an exchanged atom lies far from the site that it was given", "charge": 0}, "method": {"name": "r²SCAN supercell, relaxed in a fixed cell", "program": "dft", "known_error": "It wasn't checked against measurement; in seven tests a larger cell changed it by up to 0.34 eV, and may change it by more where the two atoms aren't neighbours or leave their sites."}, "notes": ["Two nearby atoms of unlike elements, from among Ca and W, were exchanged in a supercell of 60 atoms that repeats every 10.0 Å, and all atoms were relaxed in the fixed cell.", "Only the neutral defect was calculated, though in a crystal with a gap a charged one may cost less.", "The values leave out spin–orbit coupling.", "The remaining notes are on the crystal's structure and ground state.", "In a wide-gap oxide of Ti, V, Nb, Ta, Mo or W, the gap in r²SCAN is typically 0 to 15% below the measured edge of absorption, by our tests."], "caution": "Some of these results are doubtful; see the notes after them.", "values": {"energy_to_exchange_two_nearby_atoms_eV": 5.26}, "structure": {"origin_choice": 2, "cell": {"a": 5.243, "c": 11.341}, "sites": [["Ca", "4a", 0, 0.25, 0.125], ["W", "4b", 0, 0.25, 0.625], ["O", "16f", 0.1535, 0.0087, 0.711]], "relaxed_in": "r²SCAN", "starting_structure": "a calculated one from the Materials Project"}, "ground_state": {"method": "r²SCAN", "program": "dft", "energy_above_hull_meV_per_atom": 0, "magnetic_order": "none"}, "notes_on_the_results": {"notes": ["The cheapest pair is Ca–W (3.71 Å), whose exchange takes 5.26 eV.", "The exchanged W ends 1.0 Å from the site that it was given, so the energy is that of what the swap turns into, and not of a plain pair of antisites. The distances that shorten by 0.4 Å or more, to under 3.6 Å, are 3 O–W from 2.46 to 1.79 Å, 1 O–W from 2.89 to 1.80 Å, 1 O–W from 2.47 to 1.92 Å, 3 O–W from 2.89 to 2.02 Å, 4 Ca–W from 3.86 to 3.34 Å, 2 O–W from 2.89 to 2.31 Å and 9 more, which may include new bonds. Besides, 2 W and 5 O move by 0.6 to 1.0 Å.", "The crystal's gap in r²SCAN is 4.60 eV, and the swap leaves 2.0 electrons in it, about 0.4 eV above the valence band, and 6.0 empty states in it, about 3.6 eV above the valence band (from 3.4 to 3.9 eV in this cell), and 4.0 empty states in it, about 4.2 eV above the valence band. Further empty levels lie down to about 0.2 eV under the conduction band, and further filled levels lie up to about 0.1 eV above the valence band.", "A learned potential (PET-OMat) gave DFT its first guesses. It also pushed the atoms around this pair to look for other minima, and the lowest that it reached in that way led DFT to the form that counts. Also relaxed: Ca–W (3.71 Å) from its first guess, 0.66 eV higher; Ca–W (3.86 Å), 1.12 eV higher.", "The remaining notes are on the crystal's structure and ground state.", "The crystal's relaxation began in space group C2/c with 12 atoms in the primitive cell, and ended within 0.03 Å of the higher symmetry of space group I4_1/a.", "An estimate puts this formula's other structure higher. It rests on a stored DFT result in the DFT code's r²SCAN+rVV10, shifted by a fit to the scale of the DFT code's r²SCAN. Only the shift depends on a structure that a learned potential relaxed."]}, "run_times": {"this_property": ["The learned potential PET-OMat, relaxations of a supercell with an antisite pair (60 atoms, 2 defect positions): 2.5 min on 16 vCPUs (AMD EPYC).", "r²SCAN relaxation in a fixed cell, 5 runs (60 atoms, 2×2×2 k-mesh): from 29 s (8 steps) to 53 s (15 steps) on 16 vCPUs (AMD EPYC), summing to 3.3 min.", "r²SCAN single point, 9 runs (60 atoms): from 19 s to 28 s (both of those: 2×2×2 k-mesh, spin-polarised) on 16 vCPUs (AMD EPYC), summing to 3.6 min.", "r²SCAN single point, 2 runs (12 atoms): 4 s (40 k-points) and 11 s (120 k-points) on 4 vCPUs (AMD EPYC).", "Together these used 2.5 vCPU-hours.", "Its runs, timed or not, include those on the perfect crystal."]}}